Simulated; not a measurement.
{"material": "amorphous Ca₀.₉B₀.₁O₁.₀₅ on GaN", "family": "amorphous insulators on GaN and silicon carbide", "design": {"channel": "GaN", "host": "Ca", "guest": "B", "share": 0.1, "nitrogen": 0}, "what": "one periodic stack of amorphous Ca₀.₉B₀.₁O₁.₀₅ and GaN(0001), with two interfaces", "formula": "Ca53Ga120B6H18N120O71", "method": "Quenched from the melt with the learned potential PET-MAD, and partly relaxed in r²SCAN with the channel's inner planes held. The barriers use this stack's line-up, HSE06 edges for the channel, and dielectric-dependent PBE0 edges for the vibrating glass. The channel is two mirrored halves, whose backs are capped with hydrogen and face each other across a gap.", "check_against_measurements": {"summary": "Barriers for holes were compared with 18 photoemission values from three groups, mostly of simple oxides on GaN. A change of insulator within one group's values was 0.63 eV off, against 1.03 eV for predicting no change, but among the metal oxides alone it was hardly better than predicting no change. Barriers for electrons failed the same check (1.6 eV off, no better than no change), and oxynitrides, the interface's own dipole and the other properties are unchecked.", "properties": {"barrier for holes": {"bar": "missed, with an error in a change of 0.63 eV, where 0.5 was allowed and predicting no change gives 1.03", "least_change_taken_as_resolved": "0.65 eV"}}, "failed": {"barrier for electrons": "an error in a change of 1.63 eV, against a bar of 0.50 and 1.60 for predicting no change"}}, "known_limit": "Against 12 measured cases on GaN and SiC, ten of this method's conduction edges were within about 0.8 eV, as often high as low. MgO's was about 3 eV too low, and that of an oxide of Al and Ti 1.5 eV too high. So a change in the barrier for electrons between insulators was no better than predicting none.", "caveats": ["By our own rule, a cell is partly crystallised if its cations' strongest Bragg peak is over half a perfect crystal's. Glassy ones have 0.15 to 0.4 of it, and some lie between.", "The hybrid's gaps of these glasses can miss those of real films by about 2 eV either way. Silica's is 9.9 eV against a measured 8.9 (Afanas'ev and Stesmans, 2000), and MgO's barriers on GaN are 2.3 eV for holes and 0.1 for electrons, against a measured 1.2 and 2.8 (Supardan and colleagues, 2019)."], "quench_ps": 13.8, "partly_crystallised": false, "strongest_bragg_peak_of_the_cations": 0.179, "barriers_ev": {"electrons": 2.328, "holes": -0.286}, "r2scan_gap_at_one_k_point_ev": 0.847, "largest_force_left_ev_angstrom": 0.132, "structure_from_learned_potential": {"lattice_angstrom": [[9.567, 5.524, 0.0], [-9.567, 5.524, 0.0], [0.0, 0.0, 51.207]], "sites_fractional": [["Ga", 0.0092, 0.5046, 0.5487], ["Ga", 0.1594, 0.8332, 0.5487], ["Ga", 0.0068, 0.011, 0.546], ["Ga", 0.176, 0.3368, 0.548], ["Ga", 0.3384, 0.6706, 0.5486], ["Ga", 0.341, 0.1649, 0.5509], ["Ga", 0.5123, 0.5, 0.5508], ["Ga", 0.6747, 0.8377, 0.5469], ["Ga", 0.5068, 0.0001, 0.5501], ["Ga", 0.6801, 0.3421, 0.5475], ["Ga", 0.835, 0.6679, 0.5378], ["Ga", 0.8418, 0.1726, 0.5474], ["N", 0.1705, 0.6704, 0.5357], ["N", 0.3361, 0.9964, 0.5368], ["N", 0.1783, 0.1717, 0.5355], ["N", 0.3429, 0.5025, 0.5371], ["N", 0.506, 0.8357, 0.5356], ["N", 0.5081, 0.3334, 0.5364], ["N", 0.6677, 0.6673, 0.5339], ["N", 0.8388, 0.0066, 0.5342], ["N", 0.6729, 0.17, 0.5365], ["N", 0.8438, 0.505, 0.534], ["N", 0.9991, 0.8407, 0.534], ["N", 0.0088, 0.3389, 0.5355], ["Ga", 0.1674, 0.6672, 0.4976], ["Ga", 0.3345, 0.0002, 0.4984], ["Ga", 0.1696, 0.1683, 0.4973], ["Ga", 0.3348, 0.5004, 0.4981], ["Ga", 0.5, 0.834, 0.4976], ["Ga", 0.5002, 0.3331, 0.4981], ["Ga", 0.6632, 0.6663, 0.4959], ["Ga", 0.8337, 0.0008, 0.4966], ["Ga", 0.6667, 0.1659, 0.4977], ["Ga", 0.8344, 0.4975, 0.4957], ["Ga", 0.0029, 0.8369, 0.4956], ["Ga", 0.0014, 0.334, 0.4973], ["N", 0.0, 0.5, 0.4847], ["N", 0.1667, 0.8333, 0.4847], ["N", 0.0, 0.0, 0.4847], ["N", 0.1667, 0.3333, 0.4847], ["N", 0.3333, 0.6667, 0.4847], ["N", 0.3333, 0.1667, 0.4847], ["N", 0.5, 0.5, 0.4847], ["N", 0.6667, 0.8333, 0.4847], ["N", 0.5, 0.0, 0.4847], ["N", 0.6667, 0.3333, 0.4847], ["N", 0.8333, 0.6667, 0.4847], ["N", 0.8333, 0.1667, 0.4847], ["Ga", 0.0, 0.5, 0.4465], ["Ga", 0.1667, 0.8333, 0.4465], ["Ga", 0.0, 0.0, 0.4465], ["Ga", 0.1667, 0.3333, 0.4465], ["Ga", 0.3333, 0.6667, 0.4465], ["Ga", 0.3333, 0.1667, 0.4465], ["Ga", 0.5, 0.5, 0.4465], ["Ga", 0.6667, 0.8333, 0.4465], ["Ga", 0.5, 0.0, 0.4465], ["Ga", 0.6667, 0.3333, 0.4465], ["Ga", 0.8333, 0.6667, 0.4465], ["Ga", 0.8333, 0.1667, 0.4465], ["N", 0.1667, 0.6667, 0.434], ["N", 0.3333, 1.0, 0.434], ["N", 0.1667, 0.1667, 0.434], ["N", 0.3333, 0.5, 0.434], ["N", 0.5, 0.8333, 0.434], ["N", 0.5, 0.3333, 0.434], ["N", 0.6667, 0.6667, 0.434], ["N", 0.8333, 1.0, 0.434], ["N", 0.6667, 0.1667, 0.434], ["N", 0.8333, 0.5, 0.434], ["N", 0.0, 0.8333, 0.434], ["N", 1.0, 0.3333, 0.434], ["Ga", 0.1667, 0.6667, 0.3958], ["Ga", 0.3333, 1.0, 0.3958], ["Ga", 0.1667, 0.1667, 0.3958], ["Ga", 0.3333, 0.5, 0.3958], ["Ga", 0.5, 0.8333, 0.3958], ["Ga", 0.5, 0.3333, 0.3958], ["Ga", 0.6667, 0.6667, 0.3958], ["Ga", 0.8333, 1.0, 0.3958], ["Ga", 0.6667, 0.1667, 0.3958], ["Ga", 0.8333, 0.5, 0.3958], ["Ga", 0.0, 0.8333, 0.3958], ["Ga", 1.0, 0.3333, 0.3958], ["N", 0.0, 0.5, 0.3833], ["N", 0.1667, 0.8333, 0.3833], ["N", 0.0, 0.0, 0.3833], ["N", 0.1667, 0.3333, 0.3833], ["N", 0.3333, 0.6667, 0.3833], ["N", 0.3333, 0.1667, 0.3833], ["N", 0.5, 0.5, 0.3833], ["N", 0.6667, 0.8333, 0.3833], ["N", 0.5, 0.0, 0.3833], ["N", 0.6667, 0.3333, 0.3833], ["N", 0.8333, 0.6667, 0.3833], ["N", 0.8333, 0.1667, 0.3833], ["Ga", 0.0, 0.5, 0.3451], ["Ga", 0.1667, 0.8333, 0.3451], ["Ga", 0.0, 0.0, 0.3451], ["Ga", 0.1667, 0.3333, 0.3451], ["Ga", 0.3333, 0.6667, 0.3451], ["Ga", 0.3333, 0.1667, 0.3451], ["Ga", 0.5, 0.5, 0.3451], ["Ga", 0.6667, 0.8333, 0.3451], ["Ga", 0.5, 0.0, 0.3451], ["Ga", 0.6667, 0.3333, 0.3451], ["Ga", 0.8333, 0.6667, 0.3451], ["Ga", 0.8333, 0.1667, 0.3451], ["N", 0.1667, 0.6667, 0.3326], ["N", 0.3333, 1.0, 0.3326], ["N", 0.1667, 0.1667, 0.3326], ["N", 0.3333, 0.5, 0.3326], ["N", 0.5, 0.8333, 0.3326], ["N", 0.5, 0.3333, 0.3326], ["N", 0.6667, 0.6667, 0.3326], ["N", 0.8333, 1.0, 0.3326], ["N", 0.6667, 0.1667, 0.3326], ["N", 0.8333, 0.5, 0.3326], ["N", 0.0, 0.8333, 0.3326], ["N", 1.0, 0.3333, 0.3326], ["H", 0.3333, 1.0, 0.3126], ["H", 0.1667, 0.1667, 0.3126], ["H", 0.3333, 0.5, 0.3126], ["H", 0.5, 0.8333, 0.3126], ["H", 0.6667, 0.6667, 0.3126], ["H", 0.6667, 0.1667, 0.3126], ["H", 0.8333, 0.5, 0.3126], ["H", 0.0, 0.8333, 0.3126], ["H", 1.0, 0.3333, 0.3126], ["Ga", 0.0009, 0.4992, 0.9973], ["Ga", 0.1614, 0.8237, 0.9973], ["Ga", 0.9994, 0.9997, 0.9971], ["Ga", 0.1714, 0.3315, 0.0061], ["Ga", 0.3288, 0.6581, 0.9999], ["Ga", 0.3358, 0.1654, 0.9971], ["Ga", 0.5059, 0.4957, 0.9982], ["Ga", 0.6658, 0.8327, 0.9985], ["Ga", 0.4955, 0.9934, 0.0062], ["Ga", 0.6665, 0.3318, 0.9971], ["Ga", 0.8327, 0.6669, 0.0073], ["Ga", 0.8331, 0.1614, 0.0073], ["N", 0.1634, 0.6613, 0.0125], ["N", 0.3282, 0.9943, 0.0116], ["N", 0.1675, 0.1622, 0.0122], ["N", 0.3392, 0.4959, 0.0133], ["N", 0.4967, 0.8273, 0.0129], ["N", 0.5017, 0.3281, 0.0121], ["N", 0.6653, 0.6674, 0.0132], ["N", 0.8335, 0.9957, 0.0131], ["N", 0.6655, 0.1633, 0.0124], ["N", 0.8331, 0.4975, 0.0121], ["N", 0.0015, 0.8351, 0.0124], ["N", 0.001, 0.3315, 0.0122], ["Ga", 0.1663, 0.6667, 0.0501], ["Ga", 0.3304, 0.9994, 0.0506], ["Ga", 0.1671, 0.1643, 0.0507], ["Ga", 0.3361, 0.5012, 0.0514], ["Ga", 0.4996, 0.831, 0.0512], ["Ga", 0.4998, 0.3327, 0.0498], ["Ga", 0.6645, 0.6663, 0.0513], ["Ga", 0.8336, 0.9967, 0.0513], ["Ga", 0.6656, 0.1678, 0.0519], ["Ga", 0.8333, 0.4979, 0.0508], ["Ga", 0.0025, 0.8354, 0.0509], ["Ga", 0.0013, 0.3357, 0.0519], ["N", 0.0, 0.5, 0.0632], ["N", 0.1667, 0.8333, 0.0632], ["N", 0.0, 0.0, 0.0632], ["N", 0.1667, 0.3333, 0.0632], ["N", 0.3333, 0.6667, 0.0632], ["N", 0.3333, 0.1667, 0.0632], ["N", 0.5, 0.5, 0.0632], ["N", 0.6667, 0.8333, 0.0632], ["N", 0.5, 0.0, 0.0632], ["N", 0.6667, 0.3333, 0.0632], ["N", 0.8333, 0.6667, 0.0632], ["N", 0.8333, 0.1667, 0.0632], ["Ga", 0.0, 0.5, 0.1014], ["Ga", 0.1667, 0.8333, 0.1014], ["Ga", 0.0, 0.0, 0.1014], ["Ga", 0.1667, 0.3333, 0.1014], ["Ga", 0.3333, 0.6667, 0.1014], ["Ga", 0.3333, 0.1667, 0.1014], ["Ga", 0.5, 0.5, 0.1014], ["Ga", 0.6667, 0.8333, 0.1014], ["Ga", 0.5, 0.0, 0.1014], ["Ga", 0.6667, 0.3333, 0.1014], ["Ga", 0.8333, 0.6667, 0.1014], ["Ga", 0.8333, 0.1667, 0.1014], ["N", 0.1667, 0.6667, 0.1139], ["N", 0.3333, 1.0, 0.1139], ["N", 0.1667, 0.1667, 0.1139], ["N", 0.3333, 0.5, 0.1139], ["N", 0.5, 0.8333, 0.1139], ["N", 0.5, 0.3333, 0.1139], ["N", 0.6667, 0.6667, 0.1139], ["N", 0.8333, 1.0, 0.1139], ["N", 0.6667, 0.1667, 0.1139], ["N", 0.8333, 0.5, 0.1139], ["N", 0.0, 0.8333, 0.1139], ["N", 1.0, 0.3333, 0.1139], ["Ga", 0.1667, 0.6667, 0.1522], ["Ga", 0.3333, 1.0, 0.1522], ["Ga", 0.1667, 0.1667, 0.1522], ["Ga", 0.3333, 0.5, 0.1522], ["Ga", 0.5, 0.8333, 0.1522], ["Ga", 0.5, 0.3333, 0.1522], ["Ga", 0.6667, 0.6667, 0.1522], ["Ga", 0.8333, 1.0, 0.1522], ["Ga", 0.6667, 0.1667, 0.1522], ["Ga", 0.8333, 0.5, 0.1522], ["Ga", 0.0, 0.8333, 0.1522], ["Ga", 1.0, 0.3333, 0.1522], ["N", 0.0, 0.5, 0.1647], ["N", 0.1667, 0.8333, 0.1647], ["N", 0.0, 0.0, 0.1647], ["N", 0.1667, 0.3333, 0.1647], ["N", 0.3333, 0.6667, 0.1647], ["N", 0.3333, 0.1667, 0.1647], ["N", 0.5, 0.5, 0.1647], ["N", 0.6667, 0.8333, 0.1647], ["N", 0.5, 0.0, 0.1647], ["N", 0.6667, 0.3333, 0.1647], ["N", 0.8333, 0.6667, 0.1647], ["N", 0.8333, 0.1667, 0.1647], ["Ga", 0.0, 0.5, 0.2029], ["Ga", 0.1667, 0.8333, 0.2029], ["Ga", 0.0, 0.0, 0.2029], ["Ga", 0.1667, 0.3333, 0.2029], ["Ga", 0.3333, 0.6667, 0.2029], ["Ga", 0.3333, 0.1667, 0.2029], ["Ga", 0.5, 0.5, 0.2029], ["Ga", 0.6667, 0.8333, 0.2029], ["Ga", 0.5, 0.0, 0.2029], ["Ga", 0.6667, 0.3333, 0.2029], ["Ga", 0.8333, 0.6667, 0.2029], ["Ga", 0.8333, 0.1667, 0.2029], ["N", 0.1667, 0.6667, 0.2154], ["N", 0.3333, 1.0, 0.2154], ["N", 0.1667, 0.1667, 0.2154], ["N", 0.3333, 0.5, 0.2154], ["N", 0.5, 0.8333, 0.2154], ["N", 0.5, 0.3333, 0.2154], ["N", 0.6667, 0.6667, 0.2154], ["N", 0.8333, 1.0, 0.2154], ["N", 0.6667, 0.1667, 0.2154], ["N", 0.8333, 0.5, 0.2154], ["N", 0.0, 0.8333, 0.2154], ["N", 1.0, 0.3333, 0.2154], ["H", 0.3333, 1.0, 0.2353], ["H", 0.1667, 0.1667, 0.2353], ["H", 0.3333, 0.5, 0.2353], ["H", 0.5, 0.8333, 0.2353], ["H", 0.6667, 0.6667, 0.2353], ["H", 0.6667, 0.1667, 0.2353], ["H", 0.8333, 0.5, 0.2353], ["H", 0.0, 0.8333, 0.2353], ["H", 1.0, 0.3333, 0.2353], ["Ca", 0.3342, 0.8894, 0.8786], ["Ca", 0.5161, 0.6716, 0.6031], ["Ca", 0.3932, 0.5021, 0.6753], ["Ca", 0.9229, 0.4151, 0.7254], ["Ca", 0.6699, 0.8008, 0.6678], ["Ca", 0.6976, 0.6696, 0.8869], ["O", 0.124, 0.389, 0.6961], ["O", 0.8885, 0.1753, 0.5839], ["O", 0.8588, 0.5437, 0.6162], ["B", 0.4435, 0.7296, 0.8947], ["Ca", 0.5657, 0.3161, 0.6797], ["O", 0.8512, 0.1629, 0.7307], ["O", 0.9849, 0.4774, 0.9626], ["O", 0.6333, 0.9705, 0.6479], ["O", 0.3496, 0.748, 0.7982], ["O", 0.128, 0.3037, 0.8716], ["O", 0.4387, 0.1608, 0.7527], ["Ca", 0.2948, 0.8471, 0.6006], ["O", 0.3129, 0.6173, 0.9663], ["Ca", 0.5169, 0.3274, 0.9387], ["Ca", 0.1677, 0.7693, 0.8146], ["Ca", 0.5775, 0.7122, 0.7674], ["Ca", 0.8385, 0.8064, 0.8275], ["Ca", 0.5543, 0.2048, 0.6039], ["O", 0.3578, 0.7494, 0.9119], ["O", 0.6082, 0.5004, 0.7772], ["O", 0.0086, 0.0456, 0.5831], ["Ca", 0.4954, 0.6593, 0.9435], ["Ca", 0.0217, 0.8265, 0.8827], ["O", 0.8786, 0.9883, 0.6834], ["Ca", 0.9136, 0.1131, 0.8737], ["O", 0.6384, 0.5608, 0.6759], ["O", 0.8742, 0.8901, 0.8683], ["O", 0.2395, 0.7393, 0.6373], ["Ca", 0.1428, 0.5229, 0.8671], ["O", 0.6229, 0.7242, 0.8124], ["Ca", 0.8399, 0.2765, 0.9375], ["O", 0.8978, 0.1299, 0.8257], ["O", 0.9922, 0.4972, 0.585], ["Ca", 0.9145, 0.2103, 0.7795], ["Ca", 0.9865, 0.9114, 0.6559], ["O", 0.7048, 0.8358, 0.5816], ["Ca", 0.8058, 0.6338, 0.7062], ["Ca", 0.8889, 0.9789, 0.7265], ["B", 0.0435, 0.3968, 0.6759], ["O", 0.6758, 0.1347, 0.7832], ["O", 0.5283, 0.002, 0.5863], ["Ca", 0.7631, 0.1276, 0.6795], ["O", 0.2302, 0.0157, 0.8966], ["O", 0.5574, 0.5168, 0.585], ["O", 0.543, 0.5064, 0.9638], ["O", 0.011, 0.5309, 0.9072], ["O", 0.0367, 0.4234, 0.7604], ["O", 0.3921, 0.5008, 0.6315], ["O", 0.7655, 0.394, 0.9096], ["Ca", 0.8435, 0.6357, 0.7642], ["Ca", 0.6358, 0.3122, 0.7762], ["O", 0.6871, 0.3217, 0.9627], ["Ca", 0.6264, 0.0942, 0.7354], ["O", 0.5703, 0.7523, 0.9036], ["O", 0.6514, 0.323, 0.8229], ["O", 0.3702, 0.3004, 0.84], ["O", 0.5492, 0.1079, 0.6942], ["B", 0.0971, 0.7533, 0.7031], ["Ca", 0.5021, 0.4215, 0.7379], ["O", 0.1518, 0.2609, 0.7824], ["O", 0.9416, 0.6977, 0.8034], ["O", 0.7866, 0.7823, 0.6317], ["Ca", 0.139, 0.1878, 0.687], ["Ca", 0.818, 0.9241, 0.9322], ["O", 0.5117, 0.4098, 0.899], ["Ca", 0.5674, 0.4943, 0.8202], ["O", 0.7406, 0.372, 0.5828], ["Ca", 0.3299, 0.0785, 0.7141], ["O", 0.728, 0.4339, 0.7331], ["Ca", 0.2223, 0.1084, 0.7714], ["O", 0.8732, 0.7477, 0.9185], ["Ca", 0.2201, 0.5218, 0.7861], ["B", 0.8653, 0.4738, 0.5948], ["O", 0.0992, 0.4812, 0.8237], ["Ca", 0.3518, 0.7058, 0.7237], ["Ca", 0.4115, 0.8767, 0.6679], ["O", 0.5221, 0.2975, 0.6379], ["Ca", 0.2977, 0.2635, 0.8816], ["Ca", 0.4416, 0.9542, 0.779], ["O", 0.1004, 0.8166, 0.5823], ["O", 0.2752, 0.9901, 0.7996], ["Ca", 0.4139, 0.1354, 0.8289], ["O", 0.3372, 0.1594, 0.9623], ["O", 0.996, 0.0096, 0.9626], ["O", 0.4558, 0.7205, 0.6861], ["O", 0.8481, 0.118, 0.9151], ["Ca", 0.8614, 0.5732, 0.9405], ["O", 0.1289, 0.095, 0.7295], ["O", 0.1397, 0.2976, 0.5855], ["Ca", 0.4908, 0.7937, 0.8319], ["O", 0.358, 0.1602, 0.5859], ["Ca", 0.3095, 0.2625, 0.62], ["O", 0.7469, 0.5844, 0.8517], ["O", 0.2406, 0.8366, 0.7035], ["O", 0.3332, 0.6722, 0.5842], ["O", 0.1629, 0.1154, 0.6495], ["Ca", 0.1958, 0.5048, 0.6135], ["Ca", 0.8919, 0.8048, 0.5947], ["O", 0.1353, 0.8, 0.9625], ["O", 0.0916, 0.4277, 0.6511], ["Ca", 0.8955, 0.5206, 0.8313], ["Ca", 0.7121, 0.9993, 0.6075], ["O", 0.3708, 0.5331, 0.7467], ["O", 0.3757, 0.3032, 0.6999], ["O", 0.9105, 0.3785, 0.6807], ["O", 0.1361, 0.7421, 0.858], ["O", 0.3945, 0.6902, 0.8697], ["O", 0.6578, 0.8454, 0.9643], ["Ca", 0.645, 0.5268, 0.6304], ["B", 0.8876, 0.4429, 0.8947], ["Ca", 0.7118, 0.1542, 0.8272], ["Ca", 0.1329, 0.2828, 0.8279], ["Ca", 0.0232, 0.6014, 0.6498], ["Ca", 0.1611, 0.332, 0.7395], ["O", 0.018, 0.7535, 0.6812], ["O", 0.5177, 0.8717, 0.7465], ["Ca", 0.1772, 0.6474, 0.9397], ["Ca", 0.6433, 0.372, 0.8703], ["B", 0.0126, 0.1723, 0.5852], ["O", 0.022, 0.6641, 0.7231], ["Ca", 0.1608, 0.9879, 0.94], ["O", 0.7708, 0.7531, 0.7395], ["O", 0.5026, 0.0041, 0.8464], ["O", 0.8771, 0.399, 0.8695]]}, "structure_after_r2scan": {"lattice_angstrom": [[9.567, 5.524, 0.0], [-9.567, 5.524, 0.0], [0.0, 0.0, 51.207]], "sites_fractional": [["Ga", 0.0039, 0.5041, 0.5491], ["Ga", 0.1557, 0.8328, 0.5485], ["Ga", 0.0044, 0.0097, 0.5466], ["Ga", 0.1729, 0.3364, 0.5483], ["Ga", 0.3333, 0.6705, 0.5485], ["Ga", 0.3395, 0.1643, 0.5518], ["Ga", 0.5083, 0.5004, 0.5508], ["Ga", 0.672, 0.8376, 0.5464], ["Ga", 0.5052, 0.9996, 0.5505], ["Ga", 0.674, 0.3396, 0.5484], ["Ga", 0.8329, 0.6679, 0.5384], ["Ga", 0.8384, 0.1714, 0.5479], ["N", 0.1651, 0.669, 0.5355], ["N", 0.334, 0.9962, 0.5369], ["N", 0.1763, 0.1712, 0.5358], ["N", 0.3388, 0.5024, 0.537], ["N", 0.5025, 0.8348, 0.5353], ["N", 0.5045, 0.3332, 0.5366], ["N", 0.6654, 0.6664, 0.5338], ["N", 0.8378, 0.0074, 0.5341], ["N", 0.671, 0.1704, 0.5366], ["N", 0.8387, 0.503, 0.5344], ["N", 0.9963, 0.8407, 0.5336], ["N", 0.0057, 0.3388, 0.5358], ["Ga", 0.1666, 0.6669, 0.4977], ["Ga", 0.3344, 0.0003, 0.4987], ["Ga", 0.1696, 0.1682, 0.4978], ["Ga", 0.3343, 0.5004, 0.4983], ["Ga", 0.4995, 0.834, 0.4977], ["Ga", 0.4997, 0.3329, 0.4985], ["Ga", 0.6632, 0.6661, 0.4961], ["Ga", 0.8339, 0.0011, 0.4968], ["Ga", 0.6666, 0.1661, 0.498], ["Ga", 0.8339, 0.4974, 0.4962], ["Ga", 0.0023, 0.8368, 0.4957], ["Ga", 0.0011, 0.3341, 0.4977], ["N", 0.0, 0.5, 0.4847], ["N", 0.1667, 0.8333, 0.4847], ["N", 0.0, 0.0, 0.4847], ["N", 0.1667, 0.3333, 0.4847], ["N", 0.3333, 0.6667, 0.4847], ["N", 0.3333, 0.1667, 0.4847], ["N", 0.5, 0.5, 0.4847], ["N", 0.6667, 0.8333, 0.4847], ["N", 0.5, 0.0, 0.4847], ["N", 0.6667, 0.3333, 0.4847], ["N", 0.8333, 0.6667, 0.4847], ["N", 0.8333, 0.1667, 0.4847], ["Ga", 0.0, 0.5, 0.4465], ["Ga", 0.1667, 0.8333, 0.4465], ["Ga", 0.0, 0.0, 0.4465], ["Ga", 0.1667, 0.3333, 0.4465], ["Ga", 0.3333, 0.6667, 0.4465], ["Ga", 0.3333, 0.1667, 0.4465], ["Ga", 0.5, 0.5, 0.4465], ["Ga", 0.6667, 0.8333, 0.4465], ["Ga", 0.5, 0.0, 0.4465], ["Ga", 0.6667, 0.3333, 0.4465], ["Ga", 0.8333, 0.6667, 0.4465], ["Ga", 0.8333, 0.1667, 0.4465], ["N", 0.1667, 0.6667, 0.434], ["N", 0.3333, 1.0, 0.434], ["N", 0.1667, 0.1667, 0.434], ["N", 0.3333, 0.5, 0.434], ["N", 0.5, 0.8333, 0.434], ["N", 0.5, 0.3333, 0.434], ["N", 0.6667, 0.6667, 0.434], ["N", 0.8333, 1.0, 0.434], ["N", 0.6667, 0.1667, 0.434], ["N", 0.8333, 0.5, 0.434], ["N", 0.0, 0.8333, 0.434], ["N", 1.0, 0.3333, 0.434], ["Ga", 0.1667, 0.6667, 0.3958], ["Ga", 0.3333, 1.0, 0.3958], ["Ga", 0.1667, 0.1667, 0.3958], ["Ga", 0.3333, 0.5, 0.3958], ["Ga", 0.5, 0.8333, 0.3958], ["Ga", 0.5, 0.3333, 0.3958], ["Ga", 0.6667, 0.6667, 0.3958], ["Ga", 0.8333, 1.0, 0.3958], ["Ga", 0.6667, 0.1667, 0.3958], ["Ga", 0.8333, 0.5, 0.3958], ["Ga", 0.0, 0.8333, 0.3958], ["Ga", 1.0, 0.3333, 0.3958], ["N", 0.0, 0.5, 0.3833], ["N", 0.1667, 0.8333, 0.3833], ["N", 0.0, 0.0, 0.3833], ["N", 0.1667, 0.3333, 0.3833], ["N", 0.3333, 0.6667, 0.3833], ["N", 0.3333, 0.1667, 0.3833], ["N", 0.5, 0.5, 0.3833], ["N", 0.6667, 0.8333, 0.3833], ["N", 0.5, 0.0, 0.3833], ["N", 0.6667, 0.3333, 0.3833], ["N", 0.8333, 0.6667, 0.3833], ["N", 0.8333, 0.1667, 0.3833], ["Ga", 0.0, 0.5, 0.3451], ["Ga", 0.1667, 0.8333, 0.3451], ["Ga", 0.0, 0.0, 0.3451], ["Ga", 0.1667, 0.3333, 0.3451], ["Ga", 0.3333, 0.6667, 0.3451], ["Ga", 0.3333, 0.1667, 0.3451], ["Ga", 0.5, 0.5, 0.3451], ["Ga", 0.6667, 0.8333, 0.3451], ["Ga", 0.5, 0.0, 0.3451], ["Ga", 0.6667, 0.3333, 0.3451], ["Ga", 0.8333, 0.6667, 0.3451], ["Ga", 0.8333, 0.1667, 0.3451], ["N", 0.1667, 0.6667, 0.3326], ["N", 0.3333, 1.0, 0.3326], ["N", 0.1667, 0.1667, 0.3326], ["N", 0.3333, 0.5, 0.3326], ["N", 0.5, 0.8333, 0.3326], ["N", 0.5, 0.3333, 0.3326], ["N", 0.6667, 0.6667, 0.3326], ["N", 0.8333, 1.0, 0.3326], ["N", 0.6667, 0.1667, 0.3326], ["N", 0.8333, 0.5, 0.3326], ["N", 0.0, 0.8333, 0.3326], ["N", 1.0, 0.3333, 0.3326], ["H", 0.3333, 1.0, 0.3126], ["H", 0.1667, 0.1667, 0.3126], ["H", 0.3333, 0.5, 0.3126], ["H", 0.5, 0.8333, 0.3126], ["H", 0.6667, 0.6667, 0.3126], ["H", 0.6667, 0.1667, 0.3126], ["H", 0.8333, 0.5, 0.3126], ["H", 0.0, 0.8333, 0.3126], ["H", 1.0, 0.3333, 0.3126], ["Ga", 0.9966, 0.5016, 0.9974], ["Ga", 0.1606, 0.8262, 0.9967], ["Ga", 0.9963, 0.9997, 0.9974], ["Ga", 0.1722, 0.3331, 0.0045], ["Ga", 0.3291, 0.6563, 0.9972], ["Ga", 0.3338, 0.1678, 0.9974], ["Ga", 0.515, 0.4975, 0.9982], ["Ga", 0.6617, 0.8289, 0.9979], ["Ga", 0.4975, 0.9969, 0.0049], ["Ga", 0.6629, 0.3264, 0.9971], ["Ga", 0.8288, 0.6645, 0.0065], ["Ga", 0.8323, 0.1622, 0.0059], ["N", 0.1649, 0.6627, 0.0116], ["N", 0.3289, 0.9964, 0.0111], ["N", 0.1647, 0.1629, 0.0124], ["N", 0.3424, 0.4967, 0.0122], ["N", 0.4934, 0.8273, 0.012], ["N", 0.5007, 0.3272, 0.0125], ["N", 0.6653, 0.6687, 0.014], ["N", 0.8293, 0.9948, 0.0127], ["N", 0.6662, 0.1625, 0.0138], ["N", 0.8279, 0.4949, 0.0124], ["N", 0.9988, 0.8336, 0.0121], ["N", 0.0013, 0.3334, 0.0115], ["Ga", 0.1671, 0.667, 0.0494], ["Ga", 0.3309, 0.9996, 0.05], ["Ga", 0.1668, 0.165, 0.0505], ["Ga", 0.3367, 0.5014, 0.0504], ["Ga", 0.4988, 0.831, 0.0503], ["Ga", 0.4999, 0.3327, 0.0498], ["Ga", 0.6648, 0.6667, 0.0514], ["Ga", 0.8328, 0.9971, 0.0508], ["Ga", 0.6658, 0.1674, 0.0518], ["Ga", 0.8323, 0.4977, 0.0506], ["Ga", 0.0017, 0.8349, 0.0505], ["Ga", 0.0012, 0.3354, 0.0512], ["N", 0.0, 0.5, 0.0632], ["N", 0.1667, 0.8333, 0.0632], ["N", 0.0, 0.0, 0.0632], ["N", 0.1667, 0.3333, 0.0632], ["N", 0.3333, 0.6667, 0.0632], ["N", 0.3333, 0.1667, 0.0632], ["N", 0.5, 0.5, 0.0632], ["N", 0.6667, 0.8333, 0.0632], ["N", 0.5, 0.0, 0.0632], ["N", 0.6667, 0.3333, 0.0632], ["N", 0.8333, 0.6667, 0.0632], ["N", 0.8333, 0.1667, 0.0632], ["Ga", 0.0, 0.5, 0.1014], ["Ga", 0.1667, 0.8333, 0.1014], ["Ga", 0.0, 0.0, 0.1014], ["Ga", 0.1667, 0.3333, 0.1014], ["Ga", 0.3333, 0.6667, 0.1014], ["Ga", 0.3333, 0.1667, 0.1014], ["Ga", 0.5, 0.5, 0.1014], ["Ga", 0.6667, 0.8333, 0.1014], ["Ga", 0.5, 0.0, 0.1014], ["Ga", 0.6667, 0.3333, 0.1014], ["Ga", 0.8333, 0.6667, 0.1014], ["Ga", 0.8333, 0.1667, 0.1014], ["N", 0.1667, 0.6667, 0.1139], ["N", 0.3333, 1.0, 0.1139], ["N", 0.1667, 0.1667, 0.1139], ["N", 0.3333, 0.5, 0.1139], ["N", 0.5, 0.8333, 0.1139], ["N", 0.5, 0.3333, 0.1139], ["N", 0.6667, 0.6667, 0.1139], ["N", 0.8333, 1.0, 0.1139], ["N", 0.6667, 0.1667, 0.1139], ["N", 0.8333, 0.5, 0.1139], ["N", 0.0, 0.8333, 0.1139], ["N", 1.0, 0.3333, 0.1139], ["Ga", 0.1667, 0.6667, 0.1522], ["Ga", 0.3333, 1.0, 0.1522], ["Ga", 0.1667, 0.1667, 0.1522], ["Ga", 0.3333, 0.5, 0.1522], ["Ga", 0.5, 0.8333, 0.1522], ["Ga", 0.5, 0.3333, 0.1522], ["Ga", 0.6667, 0.6667, 0.1522], ["Ga", 0.8333, 1.0, 0.1522], ["Ga", 0.6667, 0.1667, 0.1522], ["Ga", 0.8333, 0.5, 0.1522], ["Ga", 0.0, 0.8333, 0.1522], ["Ga", 1.0, 0.3333, 0.1522], ["N", 0.0, 0.5, 0.1647], ["N", 0.1667, 0.8333, 0.1647], ["N", 0.0, 0.0, 0.1647], ["N", 0.1667, 0.3333, 0.1647], ["N", 0.3333, 0.6667, 0.1647], ["N", 0.3333, 0.1667, 0.1647], ["N", 0.5, 0.5, 0.1647], ["N", 0.6667, 0.8333, 0.1647], ["N", 0.5, 0.0, 0.1647], ["N", 0.6667, 0.3333, 0.1647], ["N", 0.8333, 0.6667, 0.1647], ["N", 0.8333, 0.1667, 0.1647], ["Ga", 0.0, 0.5, 0.2029], ["Ga", 0.1667, 0.8333, 0.2029], ["Ga", 0.0, 0.0, 0.2029], ["Ga", 0.1667, 0.3333, 0.2029], ["Ga", 0.3333, 0.6667, 0.2029], ["Ga", 0.3333, 0.1667, 0.2029], ["Ga", 0.5, 0.5, 0.2029], ["Ga", 0.6667, 0.8333, 0.2029], ["Ga", 0.5, 0.0, 0.2029], ["Ga", 0.6667, 0.3333, 0.2029], ["Ga", 0.8333, 0.6667, 0.2029], ["Ga", 0.8333, 0.1667, 0.2029], ["N", 0.1667, 0.6667, 0.2154], ["N", 0.3333, 1.0, 0.2154], ["N", 0.1667, 0.1667, 0.2154], ["N", 0.3333, 0.5, 0.2154], ["N", 0.5, 0.8333, 0.2154], ["N", 0.5, 0.3333, 0.2154], ["N", 0.6667, 0.6667, 0.2154], ["N", 0.8333, 1.0, 0.2154], ["N", 0.6667, 0.1667, 0.2154], ["N", 0.8333, 0.5, 0.2154], ["N", 0.0, 0.8333, 0.2154], ["N", 1.0, 0.3333, 0.2154], ["H", 0.3333, 1.0, 0.2353], ["H", 0.1667, 0.1667, 0.2353], ["H", 0.3333, 0.5, 0.2353], ["H", 0.5, 0.8333, 0.2353], ["H", 0.6667, 0.6667, 0.2353], ["H", 0.6667, 0.1667, 0.2353], ["H", 0.8333, 0.5, 0.2353], ["H", 0.0, 0.8333, 0.2353], ["H", 1.0, 0.3333, 0.2353], ["Ca", 0.3069, 0.9139, 0.8787], ["Ca", 0.5048, 0.6777, 0.6025], ["Ca", 0.3694, 0.5127, 0.6747], ["Ca", 0.8787, 0.4234, 0.724], ["Ca", 0.6359, 0.8104, 0.6677], ["Ca", 0.6776, 0.7191, 0.8851], ["O", 0.0767, 0.3918, 0.697], ["O", 0.883, 0.1727, 0.5841], ["O", 0.844, 0.5637, 0.6136], ["B", 0.4055, 0.7451, 0.8953], ["Ca", 0.5447, 0.3286, 0.6815], ["O", 0.8065, 0.1667, 0.7299], ["O", 0.9643, 0.4913, 0.9632], ["O", 0.6035, 0.987, 0.6466], ["O", 0.2918, 0.7633, 0.7991], ["O", 0.0903, 0.3256, 0.8712], ["O", 0.3942, 0.1725, 0.7522], ["Ca", 0.2893, 0.8558, 0.6005], ["O", 0.3029, 0.6, 0.9639], ["Ca", 0.5159, 0.3222, 0.9384], ["Ca", 0.1214, 0.7967, 0.816], ["Ca", 0.5308, 0.7216, 0.766], ["Ca", 0.7972, 0.8323, 0.8262], ["Ca", 0.5519, 0.197, 0.608], ["O", 0.3178, 0.773, 0.9104], ["O", 0.5621, 0.5113, 0.776], ["O", 0.0053, 0.0453, 0.5832], ["Ca", 0.4881, 0.6174, 0.9399], ["Ca", 0.0008, 0.8667, 0.882], ["O", 0.844, 0.9979, 0.6828], ["Ca", 0.8753, 0.134, 0.8744], ["O", 0.6094, 0.5763, 0.6748], ["O", 0.8464, 0.9201, 0.867], ["O", 0.2187, 0.7416, 0.6362], ["Ca", 0.1023, 0.5477, 0.8672], ["O", 0.5807, 0.7441, 0.8106], ["Ca", 0.8296, 0.3002, 0.9367], ["O", 0.8489, 0.1418, 0.8257], ["O", 0.9773, 0.5001, 0.5852], ["Ca", 0.8623, 0.2146, 0.7785], ["Ca", 0.9541, 0.9239, 0.6561], ["O", 0.7001, 0.8352, 0.5807], ["Ca", 0.7735, 0.6486, 0.7058], ["Ca", 0.856, 0.9917, 0.726], ["B", 0.0055, 0.4027, 0.6757], ["O", 0.6267, 0.1421, 0.7824], ["O", 0.528, 0.001, 0.5861], ["Ca", 0.7287, 0.1357, 0.6803], ["O", 0.2108, 0.0479, 0.8972], ["O", 0.5465, 0.5212, 0.5851], ["O", 0.5922, 0.514, 0.9658], ["O", 0.9698, 0.5309, 0.9086], ["O", 0.982, 0.4293, 0.7603], ["O", 0.3754, 0.5059, 0.6307], ["O", 0.724, 0.4075, 0.9119], ["Ca", 0.7931, 0.6456, 0.765], ["Ca", 0.5912, 0.3224, 0.7754], ["O", 0.6558, 0.2676, 0.9645], ["Ca", 0.5814, 0.0942, 0.7359], ["O", 0.5259, 0.7584, 0.9057], ["O", 0.6171, 0.3466, 0.8209], ["O", 0.3812, 0.3381, 0.8492], ["O", 0.5142, 0.1139, 0.6943], ["B", 0.063, 0.7617, 0.7005], ["Ca", 0.4561, 0.4284, 0.737], ["O", 0.1034, 0.2723, 0.7833], ["O", 0.895, 0.7177, 0.8037], ["O", 0.756, 0.8025, 0.6305], ["Ca", 0.1102, 0.2039, 0.6861], ["Ca", 0.8036, 0.9413, 0.9344], ["O", 0.4752, 0.4442, 0.9076], ["Ca", 0.5331, 0.5165, 0.8198], ["O", 0.7257, 0.3709, 0.5839], ["Ca", 0.2928, 0.0884, 0.7135], ["O", 0.6834, 0.446, 0.7303], ["Ca", 0.1801, 0.1252, 0.7713], ["O", 0.8503, 0.7722, 0.9169], ["Ca", 0.1629, 0.5409, 0.7864], ["B", 0.8503, 0.4809, 0.5944], ["O", 0.0436, 0.494, 0.8242], ["Ca", 0.3052, 0.7111, 0.7222], ["Ca", 0.3817, 0.8903, 0.6676], ["O", 0.5084, 0.3037, 0.6387], ["Ca", 0.2642, 0.2973, 0.8858], ["Ca", 0.3896, 0.9669, 0.7792], ["O", 0.0929, 0.8184, 0.5816], ["O", 0.2335, 0.018, 0.8014], ["Ca", 0.379, 0.1596, 0.8308], ["O", 0.3271, 0.1773, 0.9628], ["O", 0.9866, 0.0163, 0.9632], ["O", 0.4223, 0.7303, 0.6854], ["O", 0.831, 0.1319, 0.9169], ["Ca", 0.8407, 0.6043, 0.9396], ["O", 0.0941, 0.1123, 0.7286], ["O", 0.1346, 0.298, 0.5852], ["Ca", 0.4453, 0.8096, 0.8308], ["O", 0.3598, 0.1581, 0.5867], ["Ca", 0.2974, 0.2636, 0.62], ["O", 0.7029, 0.6097, 0.8517], ["O", 0.2059, 0.8497, 0.7008], ["O", 0.3202, 0.6742, 0.5838], ["O", 0.1318, 0.1255, 0.6483], ["Ca", 0.1821, 0.514, 0.6149], ["Ca", 0.8798, 0.801, 0.5961], ["O", 0.1318, 0.8115, 0.962], ["O", 0.0658, 0.4364, 0.6517], ["Ca", 0.8457, 0.5347, 0.8315], ["Ca", 0.7133, 0.994, 0.6096], ["O", 0.3236, 0.5408, 0.7454], ["O", 0.3454, 0.3128, 0.6978], ["O", 0.8715, 0.3852, 0.6785], ["O", 0.1026, 0.7679, 0.8593], ["O", 0.3651, 0.7089, 0.8696], ["O", 0.6409, 0.8156, 0.9639], ["Ca", 0.6208, 0.5295, 0.6307], ["B", 0.8428, 0.4545, 0.8958], ["Ca", 0.6685, 0.1734, 0.8267], ["Ca", 0.0725, 0.2993, 0.8277], ["Ca", 0.0018, 0.6116, 0.6488], ["Ca", 0.113, 0.3432, 0.7403], ["O", 0.9823, 0.7603, 0.6788], ["O", 0.4602, 0.8737, 0.7471], ["Ca", 0.1601, 0.6469, 0.9396], ["Ca", 0.5916, 0.4034, 0.8719], ["B", 0.0082, 0.1718, 0.5854], ["O", 0.9915, 0.6695, 0.7202], ["Ca", 0.1556, 0.0043, 0.9402], ["O", 0.7341, 0.7675, 0.7389], ["O", 0.4628, 0.0213, 0.8453], ["O", 0.8273, 0.4191, 0.8702]]}, "definitions": "The barrier for holes is the channel's valence edge less the insulator's, and that for electrons is the insulator's conduction edge less the channel's. By our own rule, the glass's valence edge passes over one filled level for every 20 anions, which in oxides usually puts it 0.2 to 0.7 eV under the highest, and with nitrogen can put it further. Its conduction edge passes over up to as many empty levels that are spread over fewer than ten atoms.", "run_times": ["r²SCAN and HSE06 on the channel's crystal (4 atoms): 11 s on 16 vCPUs (Intel Xeon).", "melt, quench and vibrations of the glass with PET-MAD, 6 runs (115 atoms): 970 to 2,468 s each on 4 vCPUs (AMD EPYC, Intel Xeon).", "r²SCAN relaxation of the glass in the DFT code, 6 runs (115 atoms): 126 to 881 s each on 16 vCPUs (AMD EPYC).", "levels of the glass in the DFT code, once with HSE06 and twice with dielectric-dependent PBE0, 6 runs (115 atoms): 357 to 658 s each on 16 vCPUs (AMD EPYC, Intel Xeon).", "melt and quench of the insulator on the channel with PET-MAD, 10 runs (298 atoms): 792 to 4,414 s each on 16 vCPUs (AMD EPYC, Intel Xeon).", "r²SCAN relaxation of the stack in the DFT code, 10 runs (388 atoms): 609 to 1,426 s each on 16 vCPUs (AMD EPYC, Intel Xeon)."]}